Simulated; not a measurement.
{"formula": "MgMn3Cl8", "space_group": "R-3m", "property": "orbital make-up of the electronic states", "method": {"name": "r²SCAN+U+rVV10 (U = 1.7 eV on Mn), with Löwdin's projections of the states", "program": "our DFT code", "known_error": "In our tests on eleven compounds of Cr to Ni, VASP's U, which acts on other orbitals than our DFT code's, gave the d states 1 to 9 points more of the valence edge, in one made the lowest empty state another band's, and moved the d states' centre up by up to 0.4 eV and the anion's p down by up to 0.6 in the five where those were compared, while another choice of orbitals often changes a share by 10 to 60% of itself."}, "notes": ["Our DFT code projects the states on free atoms' orbitals, made orthogonal by Löwdin's method, and our own script averages over energy, so counts and shares are approximate.", "A shell's centre is the mean energy of the middle 80% of its filled states, over all its element's atoms, and its marks are the means around their 10% and 90% points. Its count includes its share of the bonds, so a formally empty shell has one too.", "Energies are from the valence-band top, and states are counted down to −12 eV, or −17 for Cl 3p. A shell may have gaps between its marks, so its centre is a mean and needn't be a level. Weight in a distant band can pull a mark far out, and the centre too.", "The U lowers the filled states of the shell that it acts on and raises the empty ones, so these figures depend on its size.", "The shares of the highest filled and the lowest empty state are means over any states that are degenerate with them. Those within 0.3 eV can differ, since a flatter band nearby can outweigh that state.", "The rest of the states lies in shells that aren't named, such as most elements' outer s, or in no orbital, as between the atoms. Most metals' empty p shells aren't projected on, so their neighbours' counts and shares take in part of that weight.", "The remaining notes are on the crystal's structure and ground state.", "In our tests on five chlorides and bromides, the gap in r²SCAN with a U was up to 1.5 eV too narrow.", "r²SCAN+U+rVV10 can choose the wrong magnetic order, or give one to a crystal that really has none."], "values": {"filled_shells": {"Mn 3d": {"electrons_per_atom": 5.2, "centre_eV": -2.77, "lower_mark_eV": -4.2, "upper_mark_eV": -0.6}, "Cl 3p": {"electrons_per_atom": 5.6, "centre_eV": -2.57, "lower_mark_eV": -4.2, "upper_mark_eV": -1.0}}, "shares_within_0.3_eV_of_the_valence_band_top_percent": {"Cl 3p": 65, "Mn 3d": 34, "the rest": 1}, "shares_within_0.3_eV_of_the_conduction_band_bottom_percent": {"Mn 3d": 88, "Cl 3p": 2, "the rest": 10}, "shares_of_the_highest_filled_state_percent": {"Cl 3p": 66, "Mn 3d": 33, "the rest": 1}, "shares_of_the_lowest_empty_state_percent": {"Mn 3d": 84, "Cl 3p": 2, "the rest": 14}}, "structure": {"cell": {"a": 7.35, "c": 17.452}, "sites": [["Mg", "3a", 0, 0, 0], ["Mn", "9e", 0.5, 0, 0], ["Cl", "6c", 0, 0, 0.2536], ["Cl", "18h", 0.1645, 0.8355, 0.0792]], "relaxed_in": "r²SCAN+U+rVV10 (U = 1.7 eV on Mn)", "starting_structure": "a calculated one from the Alexandria database"}, "ground_state": {"method": "r²SCAN+U+rVV10", "program": "our DFT code", "energy_above_hull_meV_per_atom": 1, "magnetic_order": "antiferromagnetic"}, "notes_on_the_results": {"notes": ["The remaining notes are on the crystal's structure and ground state.", "The crystal's relaxation began in space group C2/m with 12 atoms in the primitive cell, and ended within 0.03 Å of the higher symmetry of space group R-3m."]}, "run_times": {"this_property": ["Our DFT code, r²SCAN+U+rVV10 single point with density of states (24 atoms, 48 k-points, 405-point k-mesh for the density of states, spin-polarised): 2.5 min on 16 vCPUs (Intel Xeon)."]}}